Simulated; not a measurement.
{"formula": "C13H15AlN2", "space_group": "P-1", "property": "Bader charges", "method": {"name": "r²SCAN+rVV10, with Bader's analysis of the density", "program": "our DFT code", "known_error": "In our tests on over 100 crystals, our DFT code's and VASP's mean charges of an element differed by 0.01 e in the median, and by about 0.3 e at most, in perchlorates, where our DFT code's match a calculation with all the electrons."}, "notes": ["Sites are numbered by element in the order of the structure's list, and are given only where an element's atoms differ by 0.05 e or more.", "A Bader charge is not an oxidation state: in a salt it's usually smaller, and in an alloy it also counts how the atoms share the space.", "Our own script averages the atoms' charges, and gives any maximum of the density on a bond between two like atoms of a non-metal or metalloid to those atoms.", "The remaining notes are on the crystal's structure and ground state.", "In a crystal of molecules, the gap in r²SCAN+rVV10 was typically 35 to 45% narrower than by G₀W₀ in our tests."], "values": {"mean_charges_e": {"N": -1.5, "H": 0.03, "Al": 2.42, "C": 0.01}, "charges_of_unlike_sites_e": {"H1": 0.01, "H2": 0.11, "H3": 0.08, "H4": 0.02, "H5": -0.01, "H6": 0.09, "H7": -0.01, "H8": 0.09, "H9": 0.05, "H10": -0.02, "H11": -0.01, "H12": 0.04, "H13": -0.01, "H14": -0.02, "H15": 0.04, "C1": 0.0, "C2": 0.97, "C3": -0.05, "C4": -0.03, "C5": 0.4, "C6": -0.05, "C7": 0.0, "C8": 0.48, "C9": -0.05, "C10": -0.74, "C11": -0.03, "C12": -0.74, "C13": -0.04}, "mean_basin_volumes_Å3": {"N": 13.5, "H": 6.7, "Al": 4.6, "C": 11.4}}, "structure": {"cell": {"a": 7.855, "b": 8.55, "c": 9.358, "alpha": 107.18, "beta": 109.04, "gamma": 91.71}, "sites": [["N", "2i", 0.0387, 0.2095, 0.0287], ["N", "2i", 0.1704, 0.0257, 0.8701], ["H", "2i", 0.0113, 0.6984, 0.6948], ["H", "2i", 0.0235, 0.3785, 0.8251], ["H", "2i", 0.1281, 0.2889, 0.5929], ["H", "2i", 0.157, 0.5371, 0.5423], ["H", "2i", 0.2089, 0.0758, 0.2944], ["H", "2i", 0.2595, 0.022, 0.5412], ["H", "2i", 0.2987, 0.6261, 0.834], ["H", "2i", 0.2797, 0.8604, 0.7258], ["H", "2i", 0.3186, 0.4285, 0.0583], ["H", "2i", 0.3893, 0.9552, 0.3123], ["H", "2i", 0.42, 0.6761, 1.0391], ["H", "2i", 0.4072, 0.721, 0.5395], ["H", "2i", 0.3984, 0.1327, 0.2537], ["H", "2i", 0.4749, 0.7934, 0.9321], ["H", "2i", 0.4827, 0.6622, 0.2939], ["Al", "2i", 0.2018, 0.8884, 0.0145], ["C", "2i", 0.0835, 0.2658, 0.8002], ["C", "2i", 0.099, 0.1689, 0.8995], ["C", "2i", 0.0937, 0.383, 0.3005], ["C", "2i", 0.1414, 0.2151, 0.6713], ["C", "2i", 0.1344, 0.3482, 0.1595], ["C", "2i", 0.1896, 0.5158, 0.4347], ["C", "2i", 0.2141, 0.0671, 0.6416], ["C", "2i", 0.2249, 0.9764, 0.7429], ["C", "2i", 0.2776, 0.4525, 0.1615], ["C", "2i", 0.308, 0.0253, 0.2405], ["C", "2i", 0.3289, 0.6195, 0.434], ["C", "2i", 0.3597, 0.73, 0.9446], ["C", "2i", 0.3719, 0.5854, 0.2964]], "relaxed_in": "r²SCAN+rVV10", "starting_structure": "a measured one from the Crystallography Open Database"}, "ground_state": {"method": "r²SCAN+rVV10", "program": "our DFT code", "energy_above_hull_meV_per_atom": 198, "magnetic_order": "none"}, "notes_on_the_results": {"notes": ["The remaining notes are on the crystal's structure and ground state.", "Its volume ends 6% smaller than in the measured structure from which it began. The calculation leaves out thermal and zero-point expansion."]}, "run_times": {"this_property": ["Our DFT code, r²SCAN+rVV10 single point with Bader charges (62 atoms, 80 k-points): 35 s on 16 vCPUs (AMD EPYC)."]}}